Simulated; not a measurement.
{"title": "Zr dissolved in Re", "series": ["Guests in Re, on the host's site", "Zr in elemental metals, on the host's site"], "method": "Plane-wave PAW DFT in our DFT code, in a neutral periodic cell of the ideal crystal, of fixed size, at 0 K, with no zero-point energy or spin–orbit coupling. The learned potential PET-OMat-S 1.0 proposed starting structures, and gives none of the values. r²SCAN relaxed them with quicker settings: a 2×2×2 k-mesh, a smearing of 0.2 eV, coarser grids, larger cores for a host's late metals, and plane waves that fade out around 390 eV. r²SCAN's energies are single points at those structures, on a 6×6×5 mesh (interpolated from a coarser one) with that cutoff at 450 eV and a search for lower electronic and magnetic states, and are extrapolated from a smearing of 0.1 eV to none. PBEsol, RPBE and optB86b-vdW gave single points on the coarse mesh, with spin only where r²SCAN has moments and with those structures stretched to each one's own lattice, and take r²SCAN's correction for the mesh.", "definitions": "A solution energy is that of putting one guest atom in the crystal, and is positive where that costs energy. The guest comes from hexagonal close-packed Zr. A removed host atom joins the host. A relaxation volume is by how much the defect would swell the crystal at a fixed shape (which the bulk modulus also assumes), from the cell's pressure. The strain energy is roughly what that swelling would take off the solution energy, and hasn't been taken off. A route's highest saddle includes the making of any vacancy, and so is its activation energy in equilibrium, along its easiest direction. Routes and sites that aren't listed aren't compared, and may be lower.", "known_errors": "These solution energies haven't been checked against measurements. In metals, solutes' activation energies by vacancies were on average 6% off the measured ones, and their differences 74%. That misses our mark for the differences. In tests, a final mesh 1.6 times as dense moved 9 solution energies by 0.03 eV on average (0.9% of their size, and 0.06 eV at most). Cells of twice the size moved 15 solution energies by 0.05 eV on average (1.4% of their size, and 0.19 eV at most). VASP in our DFT code's place moved 9 solution energies by 0.01 eV on average (0.3% of their size, and 0.03 eV at most).", "host": {"name": "Re", "structure": "hexagonal close-packed", "space_group": "P6_3/mmc (194)", "r²SCAN lattice constants, Å": [2.759, 2.759, 4.46], "r²SCAN bulk modulus, GPa": 387, "supercell": "96 sites, at least 11.04 Å from their images"}, "sites": {"on the Re site": {"solution energy, eV": {"r²SCAN": 1.14, "PBEsol": 1.12, "RPBE": 1.08, "optB86b-vdW": 1.01}, "agreement": "r²SCAN, PBEsol, RPBE and optB86b-vdW put it from 1.01 to 1.14 eV, a spread of 11% of r²SCAN's value.", "in r²SCAN": {"guest's nearest atoms' distances, Å": {"Re": [2.82, 2.82, 2.83, 2.83, 2.84, 2.84, 2.84, 2.84, 2.85, 2.85, 2.85, 2.85]}, "guest's Bader charge, e": 1.49, "guest's Bader volume, Å³": 11.7, "guest's moment, μB": 0.0, "relaxation volume, Å³": 6.6, "those distances in the perfect crystal, Å": {"Re": [2.74, 2.74, 2.74, 2.74, 2.74, 2.74, 2.76, 2.76, 2.76, 2.76, 2.76, 2.76]}, "guest's distance from the site, Å": 0.02, "largest move of a host atom, Å": 0.11, "strain energy of the fixed cell, eV": 0.04, "atoms around the guest (x y z from it, Å)": "Re 2.82 0.00 0.00; Re 1.41 -2.44 0.00; Re -1.45 -2.43 0.00; Re 1.38 2.47 0.00; Re 1.39 -0.80 2.34; Re 1.39 -0.80 -2.34; Re -2.84 -0.01 0.00; Re -1.41 2.46 0.00; Re -1.43 -0.80 2.34; Re -0.02 1.64 2.34; Re -1.43 -0.80 -2.34; Re -0.02 1.64 -2.34"}}}, "compared": {"each route's highest saddle over the guest on its lowest site, eV": {"by vacancies": {"r²SCAN": 4.29, "PBEsol": 4.63, "RPBE": 4.14, "optB86b-vdW": 4.45}}}, "run_times": ["r²SCAN relaxation of the perfect supercell, in our DFT code (96 atoms): 49 s on 16 vCPUs (AMD EPYC).", "r²SCAN single points at the full cutoff, on the fine mesh with a search for lower electronic states, and on the coarse mesh, in our DFT code (96 atoms): 520 s on 16 vCPUs (AMD EPYC).", "single points in PBEsol, RPBE, optB86b-vdW, in our DFT code (96 atoms): 114 s on 8 vCPUs (AMD EPYC).", "relaxations of a reference crystal or molecule in each functional, in our DFT code, 4 runs (2 atoms): 7 to 15 s each on 8 vCPUs (AMD EPYC).", "a search for single sites' forms with the learned potential PET-OMat-S 1.0, which only proposes structures (96 atoms): 55 s on 4 vCPUs (AMD EPYC).", "r²SCAN relaxations of one site, in our DFT code (96 atoms): 87 s on 8 vCPUs (AMD EPYC 9755).", "r²SCAN single points at the full cutoff, on the fine mesh with a search for lower electronic states, and on the coarse mesh, in our DFT code (96 atoms): 35 s on one H100.", "single points in PBEsol, RPBE, optB86b-vdW, in our DFT code (96 atoms): 14 s on one H100."]}